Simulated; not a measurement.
{"formula": "K8Bi2Se", "space_group": "Immm", "property": "relaxed structure and formation energy", "method": {"name": "r²SCAN+rVV10", "program": "dft"}, "notes": ["A learned potential took the relaxation's first steps, and DFT finished it. No distortion of lower symmetry was looked for, except any that an order of spins or orbitals brings, so the crystal may be unstable against one.", "The values with spin–orbit coupling rest on a further run, with no atom moved. All the others leave it out.", "The hull is built from a list of measured and predicted phases of these elements, in the same method. Most of those were relaxed by a learned potential and then loosely by DFT, which in a few left the potential's cell as it was.", "Without spin–orbit coupling, which lowers free atoms of Tl, Pb, Bi and Po, the cohesive energy is too high.", "A label such as K1 counts that element's sites, in the structure's order.", "The formation energy is relative to bcc K, rhombohedral Bi and trigonal Se.", "Our list of phases has no other structure of this formula, so none was compared.", "Its two gaps alone don't show whether spin–orbit coupling has inverted the bands.", "Without spin–orbit coupling, the gap in r²SCAN+rVV10 of a compound of Pb, Bi or Po can be far wider than the real one, as it is in PbTe and Bi₂Te₃.", "With spin–orbit coupling a gap in r²SCAN+rVV10 is usually too narrow, unless the bands are inverted, so it needn't be nearer the real one than the gap without."], "caution": "Some of these results are doubtful; see the notes after them.", "values": {"formation_energy_eV_per_atom": -0.7, "energy_above_hull_meV_per_atom": 21, "cohesive_energy_eV_per_atom": 2.08, "band_gap_eV": 0.55, "gap_is_direct": false, "least_direct_gap_eV": 0.58, "density_g_per_cm3": 3.12, "volume_Å3_per_atom": 39.2, "magnetic_order": "none", "formation_energy_with_spin_orbit_eV_per_atom": -0.69, "band_gap_with_spin_orbit_eV": 0.22, "least_direct_gap_with_spin_orbit_eV": 0.3, "dimensions_of_bonding": 3, "is_polar": false, "nearest_neighbours_Å": {"K–Se": 3.25, "K–K": 3.49, "K–Bi": 3.63}, "neighbours": {"K1": "2 Se at 3.62 Å, 2 Bi at 3.73 Å and 8 K at 3.87 to 4.16 Å", "K2": "8 K (2 at 3.49, 4 at 3.77 and 2 at 4.16 Å) and 4 Bi (2 at 3.75 and 2 at 4.00 Å)", "K3": "1 Se at 3.25 Å, 3 K (1 at 3.49 and 2 at 3.77 Å) and 3 Bi (2 at 3.63 and 1 at 3.89 Å)", "Bi": "12 K at 3.63 to 4.00 Å [anticuboctahedron]", "Se": "8 K (4 at 3.25 and 4 at 3.62 Å)"}, "lowest_mixture_of_other_formulas": [{"formula": "K3Bi", "space_group": "P6_3/mmc", "share_of_atoms": 0.727, "formation_energy_eV_per_atom": -0.507, "structure_is_from": "the Materials Project"}, {"formula": "K2Se", "space_group": "Fm-3m", "share_of_atoms": 0.273, "formation_energy_eV_per_atom": -1.292, "structure_is_from": "the Materials Project"}], "energy_above_that_mixture_meV_per_atom": 21}, "structure": {"cell": {"a": 5.989, "b": 7.945, "c": 18.124}, "sites": [["K", "4g", 0, 0.2562, 0], ["K", "4i", 0, 0, 0.2], ["K", "8l", 0, 0.2464, 0.3592], ["Bi", "4j", 0.5, 0, 0.3242], ["Se", "2b", 0, 0.5, 0.5]], "relaxed_in": "r²SCAN+rVV10", "before_relaxation": {"source": "a calculated one from the Alexandria database", "space_group": "Immm", "cell": {"a": 6.089, "b": 8.049, "c": 18.655}, "sites": [["K", "4g", 0, 0.2543, 0], ["K", "4i", 0, 0, 0.2034], ["K", "8l", 0, 0.2467, 0.3625], ["Bi", "4j", 0.5, 0, 0.3253], ["Se", "2b", 0, 0.5, 0.5]]}}, "notes_on_the_results": {"notes": ["With a gap as narrow as this crystal's, r²SCAN+rVV10 can put the wrong valley lowest, as it does in Ge.", "No moments survive from a start with parallel spins.", "The band gap is indirect, from the zone-boundary point k = (0, 0, 1) to Γ. The least direct gap lies at Γ. Here k is in the reciprocal axes of the conventional cell."], "on_the_method": {"known_error": "On compounds with a large volume per atom in our tests, it missed measured formation enthalpies by 0.06 eV per atom and volumes by 1.7% on average. Its competing phases and elements may have used any of our builds. Put on one zero, their energies agreed within 0.13 meV per atom in nine of ten, but about one magnetic run in fifty ended in another state."}}, "run_times": {"relaxation_and_ground_state": ["The learned potential PET-MAD, first guess at the structure, which DFT may not use (11 atoms): 10 s on 4 vCPUs (AMD EPYC).", "r²SCAN+rVV10 single point, 2 runs (11 atoms): 11 s (36 k-points) and 19 s (24 k-points, spin-polarised) on 4 vCPUs (Intel Xeon).", "r²SCAN+rVV10 relaxation, 2 runs (11 atoms): 6 s (96 k-points, 2 steps) and 8 s (48 k-points, 6 steps) on 16 vCPUs (AMD EPYC).", "r²SCAN+rVV10 single point with band energies (11 atoms, 48 k-points, bands at 78 k-points): 11 s on 16 vCPUs (Intel Xeon).", "r²SCAN+rVV10 single point with band energies, 2 runs (11 atoms, 48 k-points): 15 s (bands at 15 k-points) and 16 s (bands at 7 k-points) on 4 vCPUs (Intel Xeon).", "r²SCAN+rVV10+SOC single point with band energies, 2 runs (11 atoms, 36 k-points): 9 s (bands at 10 k-points) and 11 s (with a search for the band edges over many further k-points) on 16 vCPUs.", "Together these used 17 vCPU-minutes."]}}